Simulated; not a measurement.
{"formula": "Ti2IrPdCu2Ga2", "space_group": "P-4m2", "property": "Bader charges", "method": {"name": "r²SCAN, with Bader's analysis of the density", "program": "our DFT code", "known_error": "In our tests on over 100 crystals, our DFT code's and VASP's mean charges of an element differed by 0.01 e in the median, and by about 0.3 e at most, in perchlorates, where our DFT code's match a calculation with all the electrons."}, "notes": ["A Bader charge is not an oxidation state: in a salt it's usually smaller, and in an alloy it also counts how the atoms share the space.", "Our own script averages the atoms' charges, and gives any maximum of the density on a bond between two like atoms of a non-metal or metalloid to those atoms.", "Electrons between the atoms, as in an electride, count as an atom's unless the density has a maximum there.", "The values leave out spin–orbit coupling."], "values": {"mean_charges_e": {"Ti": 1.46, "Ir": -1.67, "Pd": -1.17, "Cu": -0.26, "Ga": 0.22}, "mean_basin_volumes_Å3": {"Ti": 9.6, "Ir": 21.6, "Pd": 19.0, "Cu": 13.2, "Ga": 13.2}}, "structure": {"cell": {"a": 4.279, "c": 6.144}, "sites": [["Ti", "2g", 0, 0.5, 0.2421], ["Ir", "1a", 0, 0, 0], ["Pd", "1c", 0.5, 0.5, 0.5], ["Cu", "1b", 0.5, 0.5, 0], ["Cu", "1d", 0, 0, 0.5], ["Ga", "2g", 0, 0.5, 0.7474]], "relaxed_in": "r²SCAN", "starting_structure": "a calculated one from the Open Quantum Materials Database"}, "ground_state": {"method": "r²SCAN", "program": "our DFT code", "energy_above_hull_meV_per_atom": 68, "magnetic_order": "none"}, "run_times": {"this_property": ["Our DFT code, r²SCAN single point with Bader charges (8 atoms, 768 k-points): 38 s on 4 vCPUs (AMD EPYC)."]}}